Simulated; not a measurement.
{"formula": "SiSeS", "space_group": "P2_1/c", "property": "point defect", "of": {"defect": "F on Se's site"}, "method": {"name": "r²SCAN+rVV10 supercell at one k-point, searched from several starting structures in PBEsol, corrected for its size, and set against HSE06's band edges", "program": "VASP 6.6.1, with our DFT code for the band edges and the permittivity, and pydefect 0.10.1 for the correction", "known_error": "Twenty donors' levels were 0.15 eV from measured ones on average, but the seven deeper than 0.1 eV were 0.4 off and the worst 1.4; formation energies were 0.5 eV off for Schottky and Frenkel pairs, nearly all in halides, and a like calculation of neutral oxygen vacancies was 0.8 eV off."}, "notes": ["Charges from +1 to −1 were calculated, in a supercell of 48 atoms whose images lie 10.8 Å apart. There, at one mean-value k-point, away from Γ, VASP relaxed nine defect structures with PBEsol, and then, with r²SCAN+rVV10, the best at each charge that the defect held. A relaxation stops, often at its first step in the second functional, once it is predicted to gain under 4 meV more in the first or 8 meV in the second, and that gain is counted. One that runs out of steps may have up to 50 meV left. The size correction (after Kumagai and Oba) uses a static permittivity of 4.3 to 7.4 by axis.", "F₂ is taken as no richer than at 1000 K and 1 bar, and all else is at 0 K.", "The remaining notes are on the crystal's structure and ground state.", "The gap in r²SCAN+rVV10 is typically 20 to 30% too narrow, by our tests."], "caution": "Some of these results are doubtful; see the notes after them.", "values": {"host_band_gap_eV": 3.69, "stable_charges": [1, 0, -1], "transition_levels": [{"charges": "+1/0", "above_valence_band_eV": 1.58, "below_conduction_band_eV": 2.12}, {"charges": "0/-1", "above_valence_band_eV": 2.23, "below_conduction_band_eV": 1.47}], "formation_energy_with_fermi_level_at_valence_band_top_eV": {"+1": 0.16, "0": 1.74, "-1": 3.96}, "formation_energy_with_fermi_level_in_mid_gap_eV": 1.74, "growth_for_these_energies": {"favours_the_defect": "most", "chemical_potentials_from_elements_at_0_K_eV": {"F": -4.25, "Se": -0.76}, "in_equilibrium_with": ["the phases into which the crystal would decompose, in its place", "elemental Si", "solid SiS₂ from the Materials Project", "solid SiF₄ from the Materials Project"]}, "unpaired_electrons": {"+1": 0, "0": 1, "-1": 0}, "capture_of_a_carrier": {"charge_before": 1, "captures": "electron", "zero_phonon_line_eV": 2.12, "relaxation_energy_eV": 1.58, "mean_phonon_energy_meV": 14, "huang_rhys_factor": 115.2, "classical_barrier_to_nonradiative_capture_eV": 0.05, "emission_peak_if_radiative_eV": null, "emission_width_at_300_K_eV": null}}, "structure": {"cell": {"a": 6.657, "b": 7.685, "c": 6.173, "beta": 108.12}, "sites": [["Si", "4e", 0.1267, 0.1316, 0.1242], ["Se", "4e", 0.2684, 0.129, 0.5122], ["S", "4e", 0.2099, 0.6148, 0.5143]], "relaxed_in": "r²SCAN+rVV10", "starting_structure": "a calculated one, made by putting other elements into a structure from the Materials Project or the Crystallography Open Database and relaxing it with the learned potential PET-OMat"}, "ground_state": {"method": "r²SCAN+rVV10", "program": "our DFT code", "energy_above_hull_meV_per_atom": 5, "magnetic_order": "none"}, "notes_on_the_results": {"notes": ["Aligned by the mean electrostatic potential, HSE06's valence-band top lies 0.37 eV below r²SCAN+rVV10's, and its conduction-band bottom 0.25 eV above r²SCAN+rVV10's, whose gap is 3.07 eV with the supercell's settings. Unless it is said below, a deep level stays put while those edges move, so its depth changes by that edge's shift.", "At a charge of +1, it has 2 Si at 1.82 to 1.87 Å, where Se had 2 Si at 2.28 Å, and lies 1.0 Å off the site. At a charge of 0, with one unpaired electron and 69% of the atoms' spin on one Si and one Se, it has 1 Si at 1.62 Å, where Se had 2 Si at 2.28 Å (of which 1 Si is now 2.84 Å away), and lies 0.8 Å off the site. At a charge of −1, it has 1 Si at 1.67 Å, where Se had 2 Si at 2.28 Å (of which 1 Si is now 2.81 Å away), and lies 1.1 Å off the site.", "These energies put the crystal 5 meV per atom above its competing phases of other formulas, which is within the functional's error, so it is taken as level with them, which narrows the chemical potentials' range or fixes them.", "At a charge of +1 the defect can capture an electron from the conduction-band bottom, which frees 2.12 eV. The atoms then move, by 10.5 amu^½ Å in mass-weighted distance, and give 1.58 eV to phonons, so the emission peaks at 0.54 eV. Of that relaxation, 0.07 eV is the correction for the cell's size, mostly for the ions' polarisation beyond it. The motion and its forces are only those within the cell. By the forces that set off that motion, the phonons' mean energy is 14 meV, and so the Huang–Rhys factor is 115. That makes the band 0.35 eV wide at half its height in the cold, and 0.68 eV at 300 K. The two states' parabolas cross 0.05 eV up, which is the classical barrier to capture without light. Any error in HSE06's gap passes into these energies. Stiff modes rule the phonons' mean energy, so the Huang–Rhys factor is a lower bound. By these energies so much of what the capture frees goes to phonons that it would hardly give light, so its peak and width are only for information. The electron is taken from its band's edge, though by this method it first traps itself in this crystal, by perhaps 0.19 eV, which would lower the zero-phonon line by as much. In our tests in GaN, this method's emission peaks were 0.15 to 0.9 eV too low.", "Only the nearest neighbours are listed, so longer bonds may be left out. HSE06 often makes so wide a gap too narrow, by a few tenths of an eV or, in the widest, by over 2 eV, so levels may lie further from one edge or both than is given, and one just inside the true gap may be missed. The edges' error also passes into the formation energies of charged states, and of those with a shallow or localised carrier."]}, "run_times": {"this_property": ["Our DFT code, r²SCAN single point, 2 runs (12 atoms): 4 s (36 k-points) and 11 s (144 k-points) on 4 vCPUs (AMD EPYC).", "Our DFT code, r²SCAN single point with band energies (12 atoms, 36 k-points, bands at 99 k-points): 10 s on 16 vCPUs (Intel Xeon).", "Our DFT code, r²SCAN single point with band energies, 3 runs (12 atoms): from 9 s (36 k-points, bands at 15 k-points) to 19 s (72 k-points, bands at 4 k-points) on 4 vCPUs, summing to 43 s.", "Our DFT code, HSE06 single point with band energies (12 atoms, 20 k-points, bands at 3 k-points): 81 s on 16 vCPUs (AMD EPYC).", "Our DFT code, r²SCAN DFPT Γ-point phonons, permittivity and Born charges with their ground state (12 atoms, 36 k-points, further k-points of its own for the field's response): 29 s on 16 vCPUs (AMD EPYC).", "pydefect, finite-size charge corrections, 9 runs: 3 to 4 s each on 4 vCPUs (AMD EPYC), summing to 28 s.", "Its runs, timed or not, include those on the perfect crystal, and any on an element, but not those behind its hull of competing phases."]}}